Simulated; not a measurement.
{"material": "amorphous Al₉₅Si₅ oxynitride with 23% N", "nominal_atomic_percent": {"Al": 40.12, "N": 13.29, "O": 44.48, "Si": 2.11}, "how_its_cells_were_made": "The learned potential PET-MAD-S 1.6 cooled 6 melts of about 98 atoms (starting temperature 3500 to 4300 K) at 78 to 94 K/ps, with its pressure corrected to DFT's, to 45% of their starting temperature, and then to 300 K in a few ps. VASP, in r²SCAN+rVV10 without spin, then relaxed each glass's atoms and volume at 0 K. Springs kept the hot anions from pairing. So fast a quench leaves more disorder than a real glass has, and the composition may really crystallise or unmix.", "cell": "Number 3 of 6. One cell's values scatter about the glass's.", "atoms_in_the_cell": {"Al": 39, "N": 13, "O": 43, "Si": 2}, "structure": {"method": "A learned potential's quench, last relaxed in r²SCAN+rVV10 by our DFT code.", "cubic_cell_side_angstrom": 10.242, "positions_angstrom": {"Al": [[2.38, 6.85, 6.5], [6.3, 3.85, 6.22], [0.36, 6.19, 1.7], [3.46, 5.41, 1.5], [7.08, 4.39, 9.01], [7.38, 8.79, 8.17], [2.08, 8.53, 0.83], [1.84, 4.74, 4.02], [2.58, 9.95, 6.86], [0.58, 0.08, 8.93], [7.34, 5.11, 4.18], [0.1, 8.36, 7.12], [6.25, 0.37, 0.88], [8.08, 1.75, 8.59], [5.84, 3.11, 2.22], [7.92, 8.17, 5.11], [4.53, 3.96, 9.88], [4.61, 8.33, 2.64], [3.22, 1.45, 9.97], [0.7, 0.69, 1.7], [2.74, 2.99, 2.28], [7.53, 8.27, 2.03], [9.88, 3.17, 0.02], [4.33, 6.35, 4.51], [1.66, 8.58, 3.79], [5.13, 8.82, 5.98], [9.58, 0.23, 4.48], [8.29, 2.42, 2.39], [4.07, 2.13, 4.9], [2.68, 6.72, 9.22], [9.23, 8.57, 0.15], [1.56, 2.24, 5.52], [8.11, 5.47, 1.3], [8.54, 2.37, 5.44], [5.92, 6.43, 6.64], [5.64, 6.84, 0.04], [5.81, 0.99, 6.98], [6.46, 0.54, 3.71], [4.53, 9.33, 9.04]], "N": [[8.9, 7.18, 1.41], [7.37, 4.29, 2.56], [4.15, 5.78, 10.04], [0.59, 9.54, 0.49], [6.92, 1.93, 1.35], [6.81, 8.03, 6.54], [5.76, 5.36, 5.08], [2.57, 3.02, 4.12], [4.41, 9.88, 7.33], [9.15, 8.55, 8.56], [8.17, 1.35, 3.94], [4.25, 3.65, 1.46], [0.77, 6.98, 3.41]], "O": [[8.46, 3.43, 9.21], [1.63, 6.79, 0.55], [5.92, 0.16, 5.37], [5.06, 2.58, 6.33], [2.77, 5.75, 5.11], [5.95, 8.17, 9.16], [9.88, 2.13, 1.59], [6.94, 0.33, 8.36], [2.84, 8.82, 2.42], [2.33, 0.47, 8.9], [1.93, 4.69, 2.19], [5.87, 3.2, 9.15], [1.03, 3.81, 9.51], [0.81, 9.99, 7.19], [1.59, 3.18, 6.93], [2.26, 1.58, 1.3], [4.28, 7.11, 6.66], [7.87, 3.94, 5.34], [6.61, 5.09, 7.51], [6.99, 5.67, 10.18], [5.95, 7.52, 1.65], [3.45, 8.31, 9.98], [7.52, 2.14, 6.91], [7.71, 9.49, 0.73], [8.46, 6.51, 4.56], [2.83, 1.01, 5.63], [0.38, 6.79, 6.17], [3.98, 6.46, 2.77], [0.16, 4.68, 4.54], [7.54, 8.98, 3.62], [9.36, 9.06, 5.54], [10.16, 1.67, 5.43], [1.87, 7.8, 7.96], [5.33, 2.11, 3.66], [9.69, 4.73, 1.06], [5.5, 9.93, 2.4], [3.3, 3.01, 9.03], [2.29, 8.56, 5.47], [4.74, 0.5, 10.14], [2.45, 5.4, 7.96], [0.65, 10.11, 3.34], [9.7, 1.4, 9.2], [4.85, 8.09, 4.38]], "Si": [[2.03, 3.85, 8.28], [10.13, 6.29, 4.68]]}}, "density": {"method": "The volume that VASP's r²SCAN+rVV10 gave after the learned potential's quench.", "known_error": "It was 4% from the measured density (root mean square) in 45 oxide glasses and dense films.", "g_per_cm3": 3.06}, "thermal_conductivity": {"method": "Calculated by the harmonic theory of Allen and Feldman, in r²SCAN+rVV10 without spin, by our plane-wave PAW DFT code. That relaxed the cell's atoms again at its volume, to 0.003 eV/Å, and found its force constants by perturbation theory, at 500 eV and Γ. They were interpolated to 4×4×4 wavevectors, with the long-ranged forces of the Born charges. A mode's diffusivity sums its couplings to the others by the heat flux, and we gave that sum's delta function a Gaussian's standard deviation of 1.6 meV, which is four spacings of the lower half of the modes. The modes have Bose–Einstein statistics, and the structure is frozen at every temperature. Anharmonicity, the long free paths of sound waves, any electrons' heat and a film's interfaces are left out.", "known_error": "It usually reads low, and it failed its check on films. For about 55 bulk oxide glasses at room temperature, it gave a median 0.8 of the measured value, and 0.65 to 1.1 for eight in ten. About a quarter of those were measured as diffusivities, which we multiplied by our own heat capacities. For 19 oxide and nitride films the median was 0.8 too, but that range was 0.5 to 1.6, and it predicted the changes between one laboratory's films no better than assuming none. In–Zn and In–Ga–Zn oxides read 0.45 to 0.75, and no oxide of Hf or Zr could be checked. Other temperatures are nearly unchecked, and the cold values can be much lower still, as Si₃N₄'s was at 100 K.", "at_300_k_w_per_m_k": 1.51, "along_x_y_and_z_at_300_k_w_per_m_k": [1.63, 1.41, 1.48], "by_temperature_w_per_m_k": {"100 K": 0.576, "150 K": 0.916, "200 K": 1.18, "250 K": 1.37, "300 K": 1.51, "400 K": 1.69, "500 K": 1.79, "600 K": 1.85}}, "dielectric_response": {"method": "Perturbation theory in r²SCAN+rVV10 by our DFT code, on a shifted 2×2×2 mesh, with the ions' part from the harmonic modes at Γ. One soft mode can dominate that part in a cell.", "known_error": "These weren't themselves checked against measurements. In 356 oxide cells both constants were a median 2% above those of a method in VASP, whose static constant erred by about 25% against measured oxides. That one was 1.6 to 1.8 times too high for five of nine films with much La or Zr, and only 0.4 to 0.6 of the four highest measured constants, those of Nb₂O₅, SrTa₂O₆, LaLuO₃ and a bismuth borate.", "electronic_dielectric_constant": 3.1, "static_dielectric_constant": 9.85, "mean_born_charges_e": {"Al": 2.7, "N": -2.19, "O": -1.93, "Si": 3.16}}, "run_times": ["r²SCAN+rVV10 relaxation, perturbation theory with a field and Allen–Feldman sums in our DFT code (97 atoms): 345 s on 16 vCPUs (AMD EPYC)."]}